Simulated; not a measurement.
{"formula": "C22H12S", "space_group": "P2_1", "property": "relaxed structure and formation energy", "method": {"name": "r²SCAN+rVV10", "program": "dft", "known_error": "On molecular and organic crystals with hydrogen in our tests, none with a Hubbard U, it put 14 formation energies 0.1 eV per atom below their measured enthalpies, and made volumes 5% too small, on average. Its competing phases and elements may have used any of our builds. Put on one zero, their energies agreed within 0.13 meV per atom in nine of ten, but about one magnetic run in fifty ended in another state."}, "notes": ["The hull is built from a list of measured and predicted phases of these elements, in the same method. Most of those were relaxed by a learned potential and then loosely by DFT, which in a few left the potential's cell as it was.", "The formation energy leaves out zero-point energy, which matters with so much hydrogen.", "The cohesive energy is relative to free atoms, and not to free molecules.", "An organic compound can lie far above the hull and still keep, since its bonds change only over high barriers.", "The groups are judged by their atoms' distances, and leave out bonds to metals.", "A label such as C1 counts that element's sites, in the structure's order.", "The formation energy is relative to graphite, H₂ molecules and orthorhombic S₈.", "Our list of phases has no other structure of this formula, so none was compared.", "In a crystal of molecules, the gap in r²SCAN+rVV10 was typically 35 to 45% narrower than by G₀W₀ in our tests."], "structure": {"cell": {"a": 8.196, "b": 3.794, "c": 21.163, "beta": 91.56}, "sites": [["C", "2a", 0.0249, -0.008, 0.0786], ["C", "2a", 0.0308, 0.7628, 0.7989], ["C", "2a", 0.0583, 0.8996, 0.737], ["C", "2a", 0.0752, 0.3996, 0.3062], ["C", "2a", 0.1253, 0.1326, 0.1846], ["C", "2a", 0.1336, 0.6159, 0.9066], ["C", "2a", 0.1343, 0.1921, 0.6098], ["C", "2a", 0.1489, 0, 0.1225], ["C", "2a", 0.1595, 0.7528, 0.8451], ["C", "2a", 0.1717, 0.3244, 0.5502], ["C", "2a", 0.2185, 0.029, 0.7219], ["C", "2a", 0.2281, 0.2705, 0.2896], ["C", "2a", 0.2527, 0.1383, 0.23], ["C", "2a", 0.2526, 0.1734, 0.659], ["C", "2a", 0.2647, 0.6039, 0.9505], ["C", "2a", 0.3162, 0.8784, 0.8294], ["C", "2a", 0.3266, 0.4456, 0.5381], ["C", "2a", 0.3398, 0.0123, 0.7678], ["C", "2a", 0.4087, 0.3003, 0.6448], ["C", "2a", 0.4178, 0.725, 0.9344], ["C", "2a", 0.4435, 0.8635, 0.8748], ["C", "2a", 0.4459, 0.4344, 0.5862], ["H", "2a", 0.0444, 0.8892, 0.0316], ["H", "2a", 0.0772, 0.3306, 0.5133], ["H", "2a", 0.2449, 0.4921, 0.9969], ["H", "2a", 0.2693, 0.9044, 0.111], ["H", "2a", 0.3274, 0.276, 0.3245], ["H", "2a", 0.3718, 0.0395, 0.2176], ["H", "2a", 0.354, 0.5497, 0.4919], ["H", "2a", 0.4318, 0.0304, 0.4221], ["H", "2a", 0.4617, 0.103, 0.7582], ["H", "2a", 0.4369, 0.4604, 0.1373], ["H", "2a", 0.5046, 0.2953, 0.681], ["H", "2a", 0.5186, 0.7084, 0.9685], ["S", "2a", 0.0671, 0.5558, 0.3832]], "relaxed_in": "r²SCAN+rVV10", "before_relaxation": {"source": "a measured one from the Crystallography Open Database", "space_group": "P2_1", "cell": {"a": 8.32, "b": 3.904, "c": 21.515, "beta": 91.08}, "sites": [["C", "2a", 0.0218, 0, 0.0814], ["C", "2a", 0.0335, 0.761, 0.7977], ["C", "2a", 0.0595, 0.8922, 0.7362], ["C", "2a", 0.0711, 0.3871, 0.3057], ["C", "2a", 0.1201, 0.1323, 0.186], ["C", "2a", 0.134, 0.6239, 0.9042], ["C", "2a", 0.136, 0.175, 0.6107], ["C", "2a", 0.1407, 0.0005, 0.1238], ["C", "2a", 0.1611, 0.7587, 0.8433], ["C", "2a", 0.1721, 0.2978, 0.5519], ["C", "2a", 0.2182, 0.0246, 0.7218], ["C", "2a", 0.2203, 0.2559, 0.2893], ["C", "2a", 0.2436, 0.1345, 0.2311], ["C", "2a", 0.2512, 0.163, 0.6587], ["C", "2a", 0.2623, 0.6243, 0.9473], ["C", "2a", 0.3132, 0.8867, 0.8279], ["C", "2a", 0.3251, 0.4177, 0.5396], ["C", "2a", 0.3361, 0.0187, 0.7667], ["C", "2a", 0.4054, 0.284, 0.6446], ["C", "2a", 0.4112, 0.7484, 0.9313], ["C", "2a", 0.4359, 0.8808, 0.8728], ["C", "2a", 0.4433, 0.4133, 0.5865], ["H", "2a", 0.075, 0.9622, 0.044], ["H", "2a", 0.095, 0.2422, 0.521], ["H", "2a", 0.24, 0.5622, 0.986], ["H", "2a", 0.261, 0.9592, 0.121], ["H", "2a", 0.312, 0.2482, 0.318], ["H", "2a", 0.327, 0.0822, 0.219], ["H", "2a", 0.356, 0.5022, 0.4977], ["H", "2a", 0.442, 0.0712, 0.418], ["H", "2a", 0.454, 0.0722, 0.759], ["H", "2a", 0.464, 0.4522, 0.134], ["H", "2a", 0.485, 0.2832, 0.679], ["H", "2a", 0.499, 0.7382, 0.962], ["S", "2a", 0.063, 0.5384, 0.3821]]}}, "values": {"formation_energy_eV_per_atom": 0.032, "energy_above_hull_meV_per_atom": 143, "cohesive_energy_eV_per_atom": 5.7, "band_gap_eV": 2.01, "gap_is_direct": false, "least_direct_gap_eV": 2.12, "density_g_per_cm3": 1.56, "volume_Å3_per_atom": 9.4, "magnetic_order": "none", "covalent_groups_of_non_metals_per_formula_unit": {"C22H12S": 1}, "dimensions_of_bonding": 0, "is_polar": true, "nearest_neighbours_Å": {"C–H": 1.08, "C–C": 1.36, "C–S": 1.74}, "neighbours": {"C1, C8, C10, C12, C13, C15, C17, C18, C19, C20, C21 and C22": "1 H at 1.08 to 1.09 Å and 2 C at 1.36 to 1.43 Å (C–C–C 119 to 124°)", "C2, C3, C5, C6, C9, C11, C14 and C16": "3 C at 1.37 to 1.47 Å", "C4 and C7": "2 C at 1.40 to 1.41 Å (121° apart) and 1 S at 1.74 Å", "H1, H2, H3, H4, H5, H6, H7, H8, H9, H10, H11 and H12": "1 C at 1.08 to 1.09 Å", "S": "2 C at 1.74 Å (104° apart)"}, "lowest_mixture_of_other_formulas": [{"formula": "C", "share_of_atoms": 0.543}, {"formula": "CH4", "space_group": "I-43m", "share_of_atoms": 0.429, "formation_energy_eV_per_atom": -0.258, "structure_is_from": "the Materials Project"}, {"formula": "S", "share_of_atoms": 0.029}], "energy_above_that_mixture_meV_per_atom": 143}, "measured": ["The calculation began from the structure of COD 1545337 (Zhang et al., Organic letters, 2017, doi:10.1021/acs.orglett.7b00276).", "Measured: volume 9.98 Å³/atom (298 K, diffraction)."], "notes_on_the_results": {"notes": ["DFT reaches this structure both by itself and after a learned potential has taken the relaxation's first steps. No distortion of lower symmetry was looked for, except any that an order of spins or orbitals brings, so the crystal may be unstable against one.", "Its volume ends 6% smaller than in the measured structure from which it began. The calculation leaves out thermal and zero-point expansion.", "The strongest bonds, judged by their lengths, form separate C₂₂H₁₂S groups, and the shortest contact between those is H–H at 2.20 Å. Between atoms other than H it is C–C at 3.49 Å.", "No moments survive from a start with parallel spins.", "The band gap is indirect, from a point near k = (0.4, 0.2, 0.17) to the zone-boundary point k = (0, 0.5, 0.5). The least direct gap lies at the zone-boundary point k = (0, 0.5, 0.5). Here k is in the reciprocal axes of the conventional cell."]}, "run_times": {"relaxation_and_ground_state": ["The learned potential PET-MAD, first guess at the structure, which DFT may not use (70 atoms): 46 s on 4 vCPUs (AMD EPYC).", "r²SCAN+rVV10 single point, 2 runs (70 atoms, 18 k-points, spin-polarised): 19 to 23 s each on 16 vCPUs (AMD EPYC).", "r²SCAN+rVV10 relaxation, 4 runs (70 atoms): from 14 s (18 k-points, 2 steps) to 36 s (18 k-points, 10 steps) on 16 vCPUs, summing to 1.8 min.", "r²SCAN+rVV10 single point with band energies, 2 runs (70 atoms, 18 k-points): 21 s (bands at 29 k-points) and 39 s (bands at 67 k-points) on 16 vCPUs (AMD EPYC).", "Together these used 58 vCPU-minutes."]}}